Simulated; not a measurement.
{"property": "adsorption energy", "adsorbate": "SiMe4", "adsorbate_name": "tetramethylsilane", "adsorbate_formula": "C4H12Si", "surface": "dried amorphous SiO₂, with strained, exposed Si and 1.4 free OH per nm²", "series": ["Adsorption of trimethylsilyl compounds, Me3SiX, on dried amorphous SiO₂, with strained, exposed Si and 1.4 free OH per nm², changing the group X", "Adsorption of the methylchlorosilanes on dried amorphous SiO₂, with strained, exposed Si and 1.4 free OH per nm², changing the number of Cl", "Adsorption of the methylsilanes on dried amorphous SiO₂, with strained, exposed Si and 1.4 free OH per nm², changing the number of methyl groups", "Adsorption of the compounds SiX4 on dried amorphous SiO₂, with strained, exposed Si and 1.4 free OH per nm², changing the ligands", "Adsorption of SiMe4 on amorphous SiO₂, changing how the surface is ended"], "definition": "The energy of the slab with one adsorbate, less those of the relaxed clean slab and the free adsorbate, so that a negative one means binding. It has no zero-point, thermal or spin–orbit term.", "method": "Plane-wave PAW DFT, with a dipole correction and Gaussian smearing of 0.01 eV, extrapolated to none. r²SCAN+rVV10 relaxed the slabs at a cutoff of 570 eV with the Γ point. rev-vdW-DF2, RPBE-D3, HSE06-D3 and ωB97M-V are self-consistent single points on those structures, at 510 eV (570 for ωB97M-V). D3 is the dftd3 library's, with zero damping for RPBE and Becke–Johnson damping for HSE06. The free adsorbate is in a box, at Γ, relaxed from a conformer that the learned potential OrbMol chose. The DFT code's cutoffs are the middle of a smooth edge, and its single points have its search for lower electronic states. The slab's runs have no spin, and that with the adsorbate was tested for a magnetic state.", "slab": "The slab was cut from a glass that the learned potential PET-MAD-S 1.6 quenched from the melt, and that r²SCAN+rVV10 relaxed to zero stress. Its lower part is held, and the cut bonds there are capped with H or OH. That potential chose which silanols to condense, and annealed the top, and r²SCAN+rVV10 then chose among several forms. Its cell has 58 O, 29 Si and 8 H, and one adsorbate on one side, which is 0.69 per nm².", "search": "The learned potential PET-MAD with D3 and another learned potential proposed poses from 240 starts and 48 further moves. DFT took a few steps in 10 trials, and went on to relax 4. The search was for the whole molecule, and didn't look for its reactions, whose products may lie much lower. Starts were put in contact, so a barrier may lie between the gas and a structure here.", "known_errors": "Against 14 measured energies of small molecules on hydroxylated silica, r²SCAN+rVV10 failed our check. It missed them by 0.51 eV on average (95% of their mean), mostly binding too strongly, and changes between like cases by 0.30 eV (326%). The other methods' errors in the energies were 83% in rev-vdW-DF2, 78% in RPBE-D3, 101% in HSE06-D3 and 93% in ωB97M-V. All but one of those cases set a powder against the best site of a small patch of glass, which has deep hollows and strained Si. They leave out additions across a Si–O bond, by a rule made after the first results. On quartz, the one crystal, r²SCAN+rVV10's error was 5%. None of those adsorbates had Si. In 76 adsorptions of molecules on silicon and, less often, its oxide and nitride, mostly weak ones, the mean differences from our values corrected to CCSD(T) were 8% (0.05 eV) for r²SCAN+rVV10, 10% for rev-vdW-DF2, 12% for ωB97M-V, 15% for RPBE-D3 and 17% for HSE06-D3. In 70 random cases, two searches that were at least as thorough as this one differed by over 0.05 eV in five (by up to 1.2 eV, or about 50%), and in a sixth only one of them found a minimum with the molecule whole. So a lower structure is missed in a few per cent or more. In 25 cases, 1.3 to 2 times the area moved the energy by 0.02 eV on average (1%), and 0.19 at most. In 27 cases on nine crystalline faces, a slab half as thick again moved it by 0.01 eV on average (1%) and 0.08 at most, but on rutile TiO₂(110) the thickness moved it by up to 0.3 eV (12%). ", "notes": ["This is one patch of 1.5 nm² of one glass, whose sites differ from each other and from other patches'. It has strained small rings, and hollows about 5 Å deep. Its two silanols are a vicinal pair, with no hydrogen bond. One top Si is strongly flattened, and may be unusually reactive.", "The energies here count from a higher, metastable form."], "adsorption_energy_eV": {"r²SCAN+rVV10": -0.47, "rev-vdW-DF2": -0.41, "RPBE-D3": -0.45, "HSE06-D3": -0.59, "ωB97M-V": -0.54}, "agreement": "The 5 functionals agree on the sign. They span 0.18 eV, or 38% of r²SCAN+rVV10's value.", "in_r²SCAN+rVV10": {"geometry": {"about": "A bond here is a distance within 0.4 Å of the sum of two covalent radii, or 0.3 Å with H.", "binding": "No atom of it is within bonding distance of the surface, and it has no ordinary hydrogen bond.", "pair_that_comes_nearest_to_a_bond_ang": {"adsorbate H to surface Si": 2.86}, "height_of_its_lowest_C_over_the_outermost_O_ang": -1.25, "largest_move_in_the_slab_but_for_H_ang": {"O": 0.05}, "shortest_distance_to_its_periodic_images_ang": 7.58}, "parts_of_the_energy_eV": {"straining_the_slab": 0.01, "straining_the_adsorbate": 0.02, "joining_the_two_in_those_shapes": -0.5}, "rVV10's_term_within_the_whole_eV": -0.4, "bader_charges_e": {"net_on_the_adsorbate's_atoms": 0.01}, "dipole_of_the_free_adsorbate_debye": 0.0, "shift_of_the_vacuum_level_on_adsorption_eV": -0.01, "structure": {"about": "In Å, from the slab's nearest atom, with z along the outward normal.", "cell_ang": [[12.048, 0.0, 0.0], [-0.184, 12.041, 0.0], [0.0, 0.0, 31.0]], "adsorbate": ["Si -3.32 -2.23 0.59", "C -4.63 -3.57 0.44", "H -5.16 -3.73 1.38", "H -4.16 -4.51 0.14", "H -5.36 -3.30 -0.32", "C -1.98 -2.81 1.77", "H -1.60 -3.80 1.50", "H -1.15 -2.11 1.80", "H -2.39 -2.89 2.78", "C -2.66 -1.88 -1.13", "H -2.34 -2.78 -1.65", "H -1.83 -1.17 -1.10", "H -3.44 -1.42 -1.73", "C -4.02 -0.63 1.28", "H -4.42 -0.77 2.29", "H -4.83 -0.25 0.66", "H -3.24 0.13 1.33"], "nearest_atoms_of_the_slab": ["O 0.00 0.00 0.00", "O -5.50 -1.99 -2.96", "H -7.56 -2.23 0.34", "O -1.00 -5.05 -0.65", "O -0.02 -3.65 -2.43", "O -7.16 -1.37 0.24", "O 0.62 -2.46 -0.35", "O -5.32 0.68 -1.95", "Si 1.01 -0.93 -0.86", "O -7.16 1.16 -0.26", "O -3.17 0.50 -3.96", "Si 0.28 -3.98 -0.87", "O 0.81 -0.72 -2.47", "Si -6.07 -0.45 -2.88", "H 0.10 0.95 -0.06", "Si -6.05 1.96 -1.21", "O -0.80 1.24 -3.10", "Si -7.90 -0.27 -0.68", "O -5.16 -4.69 -3.40", "O -4.78 2.93 -0.76", "O -4.25 -7.03 -2.37", "Si -5.89 -3.30 -3.87", "O -2.22 -7.50 -0.76", "Si 0.48 0.38 -3.61", "Si 0.48 -4.11 -3.87", "O 1.56 -4.89 -0.37", "Si -4.40 0.42 -5.02"]}}, "orbital_levels_from_the_vacuum_eV": {"about": "A thin slab's edges differ from a thick crystal's, and may be those of either face. An empty level within 1.2 eV of the vacuum is left out.", "r²SCAN+rVV10": {"clean_slab_over_the_whole_zone": {"highest_filled": -8.0, "lowest_empty": -2.19}, "free_adsorbate": {"highest_filled": -7.26}, "with_the_adsorbate_on_the_mesh": {"highest_filled": -7.1, "lowest_empty": -2.19, "shares_of_those_on_the_adsorbate": [0.99, 0.06]}}, "HSE06": {"clean_slab_over_the_whole_zone": {"highest_filled": -8.93, "lowest_empty": -2.01}, "free_adsorbate": {"highest_filled": -7.92}, "with_the_adsorbate_on_the_mesh": {"highest_filled": -7.71, "lowest_empty": -1.98, "shares_of_those_on_the_adsorbate": [0.99, 0.07]}}}, "runs_below": "They are those on the slab with its adsorbate, and any that ran out of memory. The references' had like inputs, and are left out with their warnings. The first steps were stopped after six on purpose, which the DFT code can call a failure.", "run_times": ["relaxations with a learned potential, and not DFT (112 atoms): 16 s on one shared H100.", "search for poses with the learned potential PET-MAD-S 1.6.0 and D3 (112 atoms): 1,225 s on 16 vCPUs (Intel Xeon).", "r²SCAN+rVV10 first steps from several poses in the DFT code, 3 runs (112 atoms): 264 to 592 s each on 8 vCPUs (AMD EPYC, Intel Xeon).", "r²SCAN+rVV10 relaxation, 4 runs (112 atoms): 29 to 189 s each on 8 vCPUs (AMD EPYC).", "r²SCAN+rVV10 single point, 2 runs (112 atoms): 169 to 289 s each on 8 vCPUs (AMD EPYC, Intel Xeon).", "rev-vdW-DF2 and RPBE single points (112 atoms): 52 s on 8 vCPUs (AMD EPYC).", "HSE06 single point (112 atoms): 390 s on 8 vCPUs (Intel Xeon).", "ωB97M-V single point (112 atoms): 609 s on 8 vCPUs (AMD EPYC)."]}